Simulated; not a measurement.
{"formula": "SnGeTe2", "space_group": "Pnma", "property": "phonon spectrum", "method": {"name": "harmonic phonons by finite displacements in r²SCAN+rVV10", "program": "Our DFT code for the forces and phonopy 4.13 for the interpolation, with our own scripts for the force constants and sums", "known_error": "In our tests of r²SCAN, 11 of 136 crystals with a measured structure had an imaginary mode, and in 7 crystals whose lowest mode was at 20i to 73i cm⁻¹, VASP's lay within 9 cm⁻¹ of it."}, "notes": ["The force constants are from frozen waves at 8 distinct wavevectors, on a superlattice that is at least 8 Å across.", "The LO–TO splitting is from Born charges and ε∞ found by perturbation theory in our DFT code with r²SCAN.", "The zone's boundary is listed only where a wave doubles the cell.", "The dispersion's lines are in the reciprocal axes of the conventional cell, and run from Γ up to the wave that doubles the primitive cell. A point with * is interpolated, which is least sure for the lowest branches, and can make a real mode imaginary. At ζ = 0 the longitudinal modes have their shift for that direction. On a superlattice under 10 Å across, a low mode with * can be off by half or more, as one was in our test of HfVGe.", "A negative frequency is an imaginary one.", "Wavevectors q are in the reciprocal axes of the conventional cell.", "The values leave out spin–orbit coupling."], "caution": "Some of these results are doubtful; see the notes after them.", "values": {"has_imaginary_modes": true, "most_imaginary_frequency_cm-1": -15, "most_imaginary_at": "Γ", "highest_frequency_cm-1": 186, "optical_frequencies_at_gamma_cm-1": [-15, -10, 23, 24, 29, 30, 31, 34, 36, 36, 40, 43, 44, 44, 55, 56, 58, 68, 69, 75, 76, 114, 115, 116, 116, 116, 117, 119, 122, 143, 143, 146, 146, 146, 147, 147, 149, 151, 152, 152, 153, 179, 180, 182, 186], "frequencies_at_zone_boundary_cm-1": {"q = (0, 0, 1/2)": [-11, -11, -7, -7, 17, 17, 24, 24, 31, 31, 36, 36, 38, 38, 44, 44, 50, 50, 57, 57, 68, 68, 76, 76, 115, 115, 116, 116, 117, 117, 121, 121, 143, 143, 146, 146, 146, 146, 148, 148, 152, 152, 154, 154, 181, 181, 185, 185], "q = (0, 1/2, 1/2)": [19, 19, 29, 29, 44, 44, 47, 47, 48, 48, 52, 52, 53, 53, 53, 53, 58, 58, 60, 60, 75, 75, 77, 77, 117, 117, 118, 118, 126, 126, 130, 130, 131, 131, 132, 132, 140, 140, 142, 142, 155, 155, 159, 159, 163, 163, 164, 164], "q = (0, 1/2, 0)": [23, 23, 24, 24, 44, 44, 47, 47, 50, 50, 52, 52, 52, 52, 53, 53, 58, 58, 60, 60, 75, 75, 77, 77, 117, 117, 118, 118, 126, 126, 130, 130, 131, 131, 132, 132, 140, 140, 142, 142, 155, 155, 159, 159, 164, 164, 164, 164], "q = (1/2, 0, 0)": [24, 24, 25, 25, 30, 30, 34, 34, 38, 38, 43, 43, 48, 48, 48, 48, 62, 62, 65, 65, 69, 69, 74, 74, 116, 116, 118, 118, 130, 130, 133, 133, 148, 148, 150, 150, 151, 151, 155, 155, 159, 159, 162, 162, 183, 183, 184, 184], "q = (1/2, 1/2, 0)": [25, 25, 25, 25, 46, 46, 46, 46, 49, 49, 49, 49, 55, 55, 55, 55, 71, 71, 71, 71, 84, 84, 84, 84, 123, 123, 123, 123, 129, 129, 129, 129, 136, 136, 136, 136, 151, 151, 151, 151, 162, 162, 162, 162, 166, 166, 166, 166], "q = (1/2, 1/2, 1/2)": [26, 26, 26, 26, 45, 45, 45, 45, 50, 50, 50, 50, 55, 55, 55, 55, 71, 71, 71, 71, 84, 84, 84, 84, 123, 123, 123, 123, 129, 129, 129, 129, 136, 136, 136, 136, 151, 151, 151, 151, 162, 162, 162, 162, 166, 166, 166, 166], "q = (1/2, 0, 1/2)": [27, 27, 27, 27, 27, 27, 29, 29, 38, 38, 45, 45, 47, 47, 48, 48, 62, 62, 65, 65, 69, 69, 74, 74, 116, 116, 117, 117, 131, 131, 132, 132, 149, 149, 150, 150, 151, 151, 155, 155, 159, 159, 162, 162, 184, 184, 184, 184]}, "dispersion_cm-1": {"(ζ, 0, 0)": {"ζ = 0": [-15, -10, 0, 0, 0, 23, 24, 29, 30, 31, 35, 36, 36, 40, 43, 44, 44, 55, 56, 58, 69, 74, 75, 76, 114, 115, 116, 116, 117, 119, 122, 128, 143, 146, 147, 147, 147, 147, 149, 150, 151, 152, 152, 162, 179, 181, 182, 186], "ζ = 1/4*": [9, 12, 18, 29, 30, 31, 32, 33, 33, 36, 36, 39, 39, 42, 46, 46, 47, 51, 54, 58, 74, 75, 78, 78, 115, 116, 116, 117, 125, 125, 128, 132, 148, 148, 149, 149, 149, 150, 152, 154, 154, 156, 156, 162, 181, 182, 183, 185], "ζ = 1/2": [24, 24, 25, 25, 30, 30, 34, 34, 38, 38, 43, 43, 48, 48, 48, 48, 62, 62, 65, 65, 69, 69, 74, 74, 116, 116, 118, 118, 130, 130, 133, 133, 148, 148, 150, 150, 151, 151, 155, 155, 159, 159, 162, 162, 183, 183, 184, 184]}, "(0, ζ, 0)": {"ζ = 0": [-15, -10, 0, 0, 0, 23, 24, 29, 30, 31, 35, 36, 39, 40, 43, 44, 44, 55, 56, 58, 68, 69, 75, 76, 114, 116, 116, 116, 117, 119, 122, 124, 143, 143, 146, 147, 147, 147, 149, 151, 152, 152, 153, 160, 179, 180, 182, 186], "ζ = 1/4*": [-5, 10, 24, 24, 26, 28, 32, 33, 37, 38, 39, 44, 50, 52, 52, 53, 62, 65, 65, 67, 68, 70, 71, 72, 116, 117, 119, 121, 124, 125, 128, 129, 137, 138, 139, 141, 142, 143, 143, 144, 157, 157, 159, 164, 168, 168, 169, 170], "ζ = 1/2": [23, 23, 24, 24, 44, 44, 47, 47, 50, 50, 52, 52, 52, 52, 53, 53, 58, 58, 60, 60, 75, 75, 77, 77, 117, 117, 118, 118, 126, 126, 130, 130, 131, 131, 132, 132, 140, 140, 142, 142, 155, 155, 159, 159, 164, 164, 164, 164]}, "(0, 0, ζ)": {"ζ = 0": [-15, -9, 0, 0, 0, 23, 24, 29, 30, 31, 35, 36, 36, 40, 43, 44, 44, 55, 56, 58, 68, 69, 75, 76, 114, 115, 116, 116, 116, 117, 119, 122, 143, 143, 146, 147, 147, 147, 147, 149, 152, 152, 153, 154, 180, 182, 183, 186], "ζ = 1/4*": [-14, -9, -6, -4, 9, 23, 24, 25, 30, 31, 35, 36, 37, 39, 43, 44, 46, 54, 56, 58, 68, 69, 76, 76, 114, 115, 116, 116, 116, 117, 120, 121, 143, 143, 146, 146, 147, 147, 147, 149, 152, 152, 153, 154, 180, 181, 184, 186], "ζ = 1/2": [-11, -11, -7, -7, 17, 17, 24, 24, 31, 31, 36, 36, 38, 38, 44, 44, 50, 50, 57, 57, 68, 68, 76, 76, 115, 115, 116, 116, 117, 117, 121, 121, 143, 143, 146, 146, 146, 146, 148, 148, 152, 152, 154, 154, 181, 181, 185, 185]}}, "density_of_states": {"bin_width_cm-1": 10, "percent_of_modes": [1, 3, 5, 7, 8, 10, 6, 7, 1, 0, 0, 5, 10, 6, 8, 9, 8, 2, 2], "percent_imaginary": 0.7}, "mean_frequency_cm-1": null, "zero_point_energy_meV_per_atom": null, "vibrational_entropy_J_per_K_mol_atoms": null, "isochoric_heat_capacity_J_per_K_mol_atoms": null}, "structure": {"cell": {"a": 6.444, "b": 4.175, "c": 19.996}, "sites": [["Sn", "4c", 0.156, 0.25, 0.057], ["Ge", "4c", 0.3279, 0.25, 0.8365], ["Te", "4c", 0.1172, 0.25, 0.4266], ["Te", "4c", 0.3943, 0.25, 0.6592]], "relaxed_in": "r²SCAN+rVV10", "starting_structure": "a calculated one from the Alexandria database"}, "ground_state": {"method": "r²SCAN+rVV10", "program": "our DFT code", "energy_above_hull_meV_per_atom": 109, "magnetic_order": "none"}, "notes_on_the_results": {"notes": ["There are imaginary modes at 2 of the 8 wavevectors that were calculated. The lowest calculated mode is 15i cm⁻¹ at Γ. It has 59% of its kinetic energy on Te, 23% on Sn and 17% on Ge, and moves the atoms mostly along b. So the crystal would probably distort at 0 K, unless zero-point motion prevents it. Heat can make such a structure stable, which harmonic phonons can't show.", "The optical frequencies at Γ are without the shift of the longitudinal modes, which takes none above the highest.", "The sums over the modes don't count as values, since they need every mode to be real. With every imaginary mode, which is 0.7% of all, taken as a real one of the same size, the sums over the zone give a mean frequency of 96 cm⁻¹, a zero-point energy of 17.9 meV per atom, and at 298 K an entropy of 49.8 and a heat capacity of 24.4 J/(K·mol of atoms). The lowest gap in the spectrum runs from 84 to 114 cm⁻¹.", "The remaining notes are on the crystal's structure and ground state.", "Another structure of this formula, one from Alexandria in space group R-3m, lies 73 meV per atom below the crystal.", "In r²SCAN+rVV10, a gap as narrow as this crystal's is often half the real one, or less."]}, "run_times": {"this_property": ["Our DFT code, r²SCAN+rVV10 single point, 66 runs: from 16 s (16 atoms, 128 k-points) to 4.0 min (32 atoms, 64 k-points) on 16 vCPUs, summing to 80 min.", "Our DFT code, r²SCAN DFPT permittivity and Born charges with their ground state (16 atoms, 80 k-points, 198-point k-mesh for the density and further k-points of its own for the field's response): 3.0 min on 16 vCPUs (AMD EPYC).", "phonopy, phonon spectrum and thermal properties from given force constants (16 atoms): 5 s on 4 vCPUs (Intel Xeon).", "phonopy, phonon density of states from given force constants (16 atoms): 1 s on 4 vCPUs (Intel Xeon).", "phonopy, phonon dispersion from given force constants (16 atoms): 2 s on 4 vCPUs (Intel Xeon).", "Together these used 22 vCPU-hours."]}}